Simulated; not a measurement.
{"material": "amorphous Co₆₅Fe₁₅B₁₃Ta₇", "nominal_atomic_percent": {"B": 13.0, "Co": 65.0, "Fe": 15.0, "Ta": 7.0}, "how_its_cells_were_made": "The learned potential PET-OMat-S 1.0 cooled 4 melts of about 100 atoms (starting temperature 2800 to 3200 K) at 76 to 87 K/ps, with its pressure corrected to DFT's, to 45% of their starting temperature, and then to 300 K in a few ps. VASP, in r²SCAN at one k-point, with collinear spin from a ferromagnetic start, then relaxed each glass's atoms and volume at 0 K. So fast a quench leaves more disorder than a real glass has, and the composition may really crystallise or unmix.", "cell": "Number 1 of 4. One cell's values scatter about the glass's.", "atoms_in_the_cell": {"B": 13, "Co": 64, "Fe": 15, "Ta": 7}, "structure": {"method": "A learned potential's quench, relaxed in r²SCAN by VASP.", "cubic_cell_side_angstrom": 10.231, "positions_angstrom": {"B": [[3.06, 6.59, 7.12], [1.08, 4.62, 2.52], [4.37, 5.54, 2.29], [9.64, 1.2, 7.99], [1.79, 1.39, 0.06], [9.72, 6.41, 0.03], [6.3, 5.99, 8.19], [6.56, 5.93, 5.21], [7.38, 3.02, 5.68], [1.63, 1.06, 4.45], [0.91, 9.79, 5.4], [9.58, 5.04, 6.46], [4.83, 0.44, 6.44]], "Co": [[4.02, 7.88, 3.34], [4.03, 2.06, 7.44], [3.82, 10.01, 1.87], [0.83, 3.7, 7.01], [1.79, 1.37, 8.21], [0.68, 9.69, 7.57], [3.49, 1.66, 3.66], [1.92, 8.25, 6.25], [6.58, 9.69, 6.24], [7.3, 4.19, 9.07], [5.81, 1.31, 2.71], [10.16, 6.53, 2.38], [3.44, 9.65, 7.99], [2.01, 9.45, 10.21], [5.15, 3.69, 2.9], [4.89, 9.99, 4.24], [10.09, 0.38, 9.9], [1.74, 2.92, 1.48], [8.51, 8.12, 3.22], [6.5, 7.85, 4.5], [6.66, 5.92, 2.35], [5.22, 4.23, 8.14], [2.17, 7.77, 8.56], [5.69, 0.28, 8.42], [4.61, 8.94, 9.99], [5.07, 6.13, 6.65], [7.3, 10.1, 4.0], [8.04, 0.38, 1.69], [2.47, 9.49, 4.04], [5.86, 0.64, 0.61], [8.48, 9.74, 7.8], [4.02, 2.36, 1.35], [0.73, 5.13, 4.48], [1.45, 6.98, 0.45], [9.6, 5.19, 8.49], [7.41, 4.86, 6.67], [3.05, 4.52, 7.2], [1.69, 5.34, 8.95], [1.08, 6.06, 6.72], [0.34, 4.79, 0.71], [2.79, 0.45, 6.04], [1.6, 0.69, 2.01], [9.68, 7.52, 7.1], [7.07, 4.28, 4.13], [8.76, 3.02, 7.46], [2.91, 6.06, 5.18], [10.03, 8.17, 9.31], [5.94, 1.71, 5.02], [4.95, 5.93, 4.11], [7.36, 7.37, 6.61], [1.83, 8.46, 2.19], [9.21, 3.56, 5.19], [8.25, 5.03, 0.66], [9.52, 2.33, 1.57], [9.99, 8.95, 1.37], [5.18, 4.62, 0.54], [8.27, 1.15, 5.82], [8.88, 8.96, 5.49], [2.32, 6.29, 2.89], [3.7, 0.91, 9.76], [8.04, 6.81, 8.83], [8.24, 7.36, 1.08], [5.44, 2.53, 9.59], [2.43, 2.8, 5.56]], "Fe": [[0.67, 2.72, 3.65], [2.93, 4.06, 3.51], [9.1, 4.38, 2.82], [8.09, 2.13, 3.56], [6.99, 3.12, 1.5], [3.81, 7.26, 1.06], [6.46, 2.16, 7.32], [0.31, 1.54, 6.07], [6.13, 6.73, 0.08], [2.8, 4.92, 0.98], [3.06, 3.3, 9.36], [8.71, 6.22, 4.78], [4.0, 6.15, 9.04], [5.78, 8.1, 8.15], [0.62, 7.68, 4.4]], "Ta": [[7.49, 9.13, 9.88], [4.91, 3.89, 5.57], [0.27, 2.98, 9.39], [7.91, 1.71, 9.58], [6.07, 8.67, 2.12], [9.91, 0.14, 3.53], [4.29, 8.32, 5.91]]}}, "density": {"method": "The volume that VASP's r²SCAN gave after the learned potential's quench.", "known_error": "Against 31 measured amorphous metals it was 3% high on average, and its root-mean-square error in a change was 9%.", "g_per_cm3": 9.33}}